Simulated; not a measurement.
{"formula": "K2PO3F", "space_group": "Pnma", "property": "elastic stiffness", "method": {"name": "r²SCAN, from the stresses under strains of about 1% with the atoms relaxed, at 0 K", "program": "dft", "known_error": "In our tests of r²SCAN on semiconductors and insulators without moments, the bulk modulus was typically 6% from the measured one (167 crystals), and the shear modulus 4%, mostly too high (57)."}, "notes": ["The constants are the independent ones, in Voigt's notation, with x along a and y in the plane of a and b.", "The first three moduli are a polycrystal's, as Hill's means of Reuss's and Voigt's bounds, and they give the sound speeds and the Debye temperature. The hydrostatic bulk modulus is a single crystal's, in the limit of zero pressure. The minimum conductivity is Cahill's estimate of what vibrations alone would carry in the same solid fully disordered, at high temperature, and isn't the crystal's.", "An elastically stable crystal can still have unstable vibrations.", "The remaining notes are on the crystal's structure and ground state.", "The gap in r²SCAN is typically 20 to 30% too narrow, by our tests."], "structure": {"cell": {"a": 7.554, "b": 5.935, "c": 10.075}, "sites": [["K", "4c", 0.0121, 0.25, 0.2196], ["K", "4c", 0.1724, 0.25, 0.5734], ["P", "4c", 0.2366, 0.25, 0.9118], ["O", "4c", 0.3205, 0.25, 0.048], ["O", "8d", 0.2381, 0.5356, 0.334], ["F", "4c", 0.0232, 0.25, 0.9443]], "relaxed_in": "r²SCAN", "starting_structure": "a calculated one from the Materials Project"}, "values": {"bulk_modulus_GPa": 32.4, "shear_modulus_GPa": 15.0, "young_modulus_GPa": 38.9, "poisson_ratio": 0.3, "elastically_stable": true, "elastic_constants_GPa": {"C11": 57.1, "C12": 16.4, "C13": 19.6, "C22": 57.9, "C23": 21.5, "C33": 62.1, "C44": 14.3, "C55": 16.2, "C66": 8.4}, "density_g_per_cm3": 2.59, "hydrostatic_bulk_modulus_GPa": 32.3, "bulk_modulus_bounds_GPa": [32.3, 32.5], "shear_modulus_bounds_GPa": [14.2, 15.8], "universal_anisotropy_index": 0.55, "bulk_over_shear_modulus": 2.16, "young_moduli_along_x_y_z_GPa": [49.1, 48.6, 50.6], "linear_compressibilities_along_x_y_z_per_TPa": [11.4, 10.8, 8.77], "longitudinal_sound_speed_km_per_s": 4.5, "transverse_sound_speed_km_per_s": 2.41, "mean_sound_speed_km_per_s": 2.69, "debye_temperature_K": 317, "minimum_lattice_thermal_conductivity_W_per_m_K": 0.81}, "ground_state": {"method": "r²SCAN", "program": "dft", "energy_above_hull_meV_per_atom": 0, "magnetic_order": "none"}, "run_times": {"this_property": ["r²SCAN relaxation in a fixed cell for the elastic constants, 7 runs (28 atoms, 54 k-points): from 15 s (3 steps) to 27 s (7 steps) on 16 vCPUs (AMD EPYC), summing to 2.5 min."]}}